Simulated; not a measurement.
{"formula": "CsAlVF6", "space_group": "Imma", "property": "orbital make-up of the electronic states", "method": {"name": "r²SCAN+U (U = 1 eV on V), with Löwdin's projections of the states", "program": "our DFT code", "known_error": "In our tests on eleven compounds of Cr to Ni, VASP's U, which acts on other orbitals than our DFT code's, gave the d states 1 to 9 points more of the valence edge, in one made the lowest empty state another band's, and moved the d states' centre up by up to 0.4 eV and the anion's p down by up to 0.6 in the five where those were compared, while another choice of orbitals often changes a share by 10 to 60% of itself."}, "notes": ["Our DFT code projects the states on free atoms' orbitals, made orthogonal by Löwdin's method, and our own script averages over energy, so counts and shares are approximate.", "A shell's centre is the mean energy of the middle 80% of its filled states, over all its element's atoms, and its marks are the means around their 10% and 90% points. Its count includes its share of the bonds, so a formally empty shell has one too.", "Energies are from the valence-band top, and states are counted down to −12 eV, or −17 for Cs 5p. A shell may have gaps between its marks, so its centre is a mean and needn't be a level. Weight in a distant band can pull a mark far out, and the centre too.", "The U lowers the filled states of the shell that it acts on and raises the empty ones, so these figures depend on its size.", "The shares of the highest filled and the lowest empty state are means over any states that are degenerate with them. Those within 0.3 eV can differ, since a flatter band nearby can outweigh that state.", "The empty d shell of Cs isn't projected on, so the other atoms' shares take in part of that weight.", "These states are calculated without spin–orbit coupling, which would split Cs 5p.", "The remaining notes are on the crystal's structure and ground state.", "In our tests on five chlorides and bromides, the gap in r²SCAN with a U was up to 1.5 eV too narrow. We have tested no fluoride, whose gap may be several eV too narrow.", "r²SCAN+U can choose the wrong magnetic order, or give one to a crystal that really has none."], "caution": "Some of these results are doubtful; see the notes after them.", "values": {"filled_shells": {"Cs 5p": {"electrons_per_atom": 6.0, "centre_eV": -9.55, "lower_mark_eV": -9.8, "upper_mark_eV": -8.4}, "Al 3p": {"electrons_per_atom": 0.5, "centre_eV": -8.73, "lower_mark_eV": -10.1, "upper_mark_eV": -7.1}, "V 3d": {"electrons_per_atom": 3.4, "centre_eV": -0.97, "lower_mark_eV": -6.8, "upper_mark_eV": -0.2}, "F 2p": {"electrons_per_atom": 5.7, "centre_eV": -6.94, "lower_mark_eV": -9.0, "upper_mark_eV": -5.7}}, "shares_within_0.3_eV_of_the_valence_band_top_percent": {"V 3d": 91, "F 2p": 8, "the rest": 1}, "shares_within_0.3_eV_of_the_conduction_band_bottom_percent": {"F 2p": 1, "V 3d": 1, "Al 3p": 1, "the rest": 98}, "shares_of_the_highest_filled_state_percent": {"V 3d": 88, "F 2p": 12, "the rest": 1}, "shares_of_the_lowest_empty_state_percent": {"V 3d": 1, "the rest": 99}, "other_spins_edge_below_the_valence_band_top_eV": 5.32, "other_spins_edge_above_the_conduction_band_bottom_eV": 0.23, "top_and_bottom_have_opposite_spins": false}, "structure": {"cell": {"a": 7.109, "b": 7.398, "c": 10.164}, "sites": [["Cs", "4e", 0, 0.25, 0.6157], ["Al", "4c", 0.25, 0.25, 0.25], ["V", "4a", 0, 0, 0], ["F", "4e", 0, 0.25, 0.2893], ["F", "4e", 0, 0.25, 0.9103], ["F", "16j", 0.2163, 0.078, 0.1278]], "relaxed_in": "r²SCAN+U (U = 1 eV on V)", "starting_structure": "a calculated one from the Alexandria database"}, "ground_state": {"method": "r²SCAN+U", "program": "our DFT code", "energy_above_hull_meV_per_atom": 0, "magnetic_order": "ferromagnetic", "kind_of_order_is_decided_in_this_method": false}, "notes_on_the_results": {"notes": ["What a shell has below the lowest energy that is counted, as in the 2s bands of N, O and F, is left out, so its count can be short. That limit may run through a band here, so the marks and centres of Al 3p may depend on it.", "The highest energy at which Cs 5p holds most of the states is −9.39 eV, with no empty range between that and the next filled states.", "The rest of the states lies in shells that aren't named, such as most elements' outer s, or in no orbital, as between the atoms. At the conduction-band bottom it is so large that the named shells are a poor description. Most metals' empty p shells aren't projected on, so their neighbours' counts and shares take in part of that weight.", "The remaining notes are on the crystal's structure and ground state.", "The magnetic order is undecided, since the lowest states are too close to rank with confidence.", "The gap depends on the order: in r²SCAN+U and on the same k-points, another state, with opposed spins and no net moment, has a gap that is 0.12 eV wider."]}, "run_times": {"this_property": ["Our DFT code, r²SCAN+U single point with density of states (18 atoms, 5×5×5 k-mesh, 10×10×10 k-mesh for the density of states, spin-polarised): 64 s on 16 vCPUs (Intel Xeon)."]}}